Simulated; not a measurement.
{"formula": "BaSe", "space_group": "Fm-3m", "property": "the elastic constants, and the bulk, shear and Young's moduli, in a hybrid", "method": {"name": "small strains in a hybrid, starting from the crystal as relaxed in PBE0", "program": "dft", "run_in": "PBE0", "as_run": ["The DFT code strained the relaxed crystal in PBE0. Its stresses are corrected for a coarse k-mesh by runs of r²SCAN."], "in_general": "The crystal is strained slightly along each independent direction, in the hybrid that relaxed it and its own magnetic order. Each cell's atoms are relaxed on a coarse k-mesh, and r²SCAN's change of stress on a fine one corrects for that, except in a magnetic or correlated insulator, or where a strain nearly closes r²SCAN's gap. The moduli are Hill's means at 0 K. The DFT code relaxes the crystal and each strained cell's atoms, and gives the stresses. Our own scripts combine them and fit the constants."}, "notes": ["The DFT code strained the relaxed crystal in PBE0. Its stresses are corrected for a coarse k-mesh by runs of r²SCAN."], "structure": {"cell": {"a": 6.636}, "sites": [["Ba", "4a", 0, 0, 0], ["Se", "4b", 0.5, 0.5, 0.5]], "relaxed_in": "PBE0", "starting_structure": "a measured one from the Crystallography Open Database"}, "values": {"bulk_modulus_in_GPa": 38, "shear_modulus_in_GPa": 23, "Young's_modulus_in_GPa": 57}, "notes_on_the_results": {"notes": ["Elastic constants in GPa (atoms relaxed under strains of about 1%): C₁₁ = 85.9, C₁₂ = 14.5, C₄₄ = 16.7.", "A polycrystal, by Hill's mean: bulk modulus 38.3 GPa, shear modulus 22.7 GPa, Young's modulus 56.9 GPa, Poisson's ratio 0.25.", "Held at the hybrid's lattice and not its own, and with its atoms relaxed, r²SCAN gives a bulk modulus of 39.6 GPa and a shear modulus of 23.1 GPa."]}, "run_times": {"this_calculation": ["r²SCAN relaxation in a fixed cell for the elastic constants, 3 runs (2 atoms, 6×6×6 k-mesh, 1 step): 3 to 7 s each on 4 vCPUs (AMD EPYC), summing to 15 s.", "PBE0 relaxation in a fixed cell for the elastic constants, 2 runs (2 atoms, 4×4×4 k-mesh, 1 step): 5 s each on 16 vCPUs (AMD EPYC).", "r²SCAN single point for the elastic constants, 4 runs (2 atoms): from 1 s (4×4×4 k-mesh) to 3 s (6×6×6 k-mesh) on 4 vCPUs (AMD EPYC), summing to 9 s.", "Together these used 4.3 vCPU-minutes."]}}